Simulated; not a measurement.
{"formula": "Sr2RuO4", "space_group": "I4/mmm", "property": "the elastic constants, and the bulk, shear and Young's moduli", "method": {"name": "small strains, starting from the crystal as relaxed in vdW-DF2", "program": "VASP 6.6.1", "run_in": "vdW-DF2", "as_run": ["VASP strained the relaxed crystal, in vdW-DF2."], "in_general": "The cell is strained slightly along each independent direction, its atoms are relaxed, and the elastic constants are read from the stresses, in the ground state's own method and magnetic order. The moduli are Hill's means for a dense polycrystal at 0 K. They say how a perfect crystal gives at first, and nothing of when it yields or breaks. Our DFT code, VASP or ABINIT gives the forces and stresses, and our own scripts fit the constants to them. Outside our DFT code they also relax the atoms, and they correct VASP's stress for its cutoff.", "caveats": ["The ground state's runs didn't search the filling of the open d or f shell, so a state of lower energy, perhaps with a gap, may have been missed."]}, "notes": ["VASP strained the relaxed crystal, in vdW-DF2."], "structure": {"cell": {"a": 3.961, "c": 13.133}, "sites": [["Sr", "4e", 0, 0, 0.3518], ["Ru", "2a", 0, 0, 0], ["O", "4c", 0, 0.5, 0], ["O", "4e", 0, 0, 0.1634]], "relaxed_in": "vdW-DF2", "starting_structure": "a measured one from the Crystallography Open Database"}, "values": {"bulk_modulus_in_GPa": 122, "shear_modulus_in_GPa": 62, "Young's_modulus_in_GPa": 160}, "notes_on_the_results": {"notes": ["Elastic constants in GPa (atoms relaxed under strains of about 2%, x along a and y in the plane of a and b, averaged over magnetic domains): C₁₁ = 221, C₁₂ = 82.3, C₁₃ = 70.3, C₃₃ = 210, C₄₄ = 59.0, C₆₆ = 53.1.", "A polycrystal, by Hill's mean: bulk modulus 122 GPa, shear modulus 62.4 GPa, Young's modulus 160 GPa, Poisson's ratio 0.28."]}, "run_times": {"this_calculation": ["The learned potential PET-OMat, finite-difference Hessian to precondition DFT's relaxation, 7 runs (28 atoms): 12 to 13 s each on 4 vCPUs (AMD EPYC), summing to 88 s.", "VASP, vdW-DF2 relaxation in a fixed cell for the elastic constants, 7 runs (28 atoms, 9×9×9 k-mesh, spin-polarised): from 69 min (2 steps) to 6.2 h (5 steps) on 32 vCPUs, summing to 26 h.", "Together these used 842 vCPU-hours."]}}